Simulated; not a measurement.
{"formula": "Cs2Pd3US6", "space_group": "Fmmm", "property": "orbital make-up of the electronic states", "method": {"name": "r²SCAN+rVV10, with Löwdin's projections of the states", "program": "our DFT code", "known_error": "In our tests on 61 crystals, our DFT code and VASP agreed within 0.05 eV on a centre and 1 point on a share nine times in ten, but another choice of orbitals often changes a share by 10 to 60% of itself, and typically moves a centre by 0.1 eV, or by 0.3 for an early metal's d and 0.7 for a metal's p."}, "notes": ["Our DFT code projects the states on free atoms' orbitals, made orthogonal by Löwdin's method, and our own script averages over energy, so counts and shares are approximate.", "A shell's centre is the mean energy of the middle 80% of its filled states, over all its element's atoms, and its marks are the means around their 10% and 90% points. Its count includes its share of the bonds, so a formally empty shell has one too.", "Energies are from the valence-band top, and states are counted down to −12 eV, or −17 for Cs 5p, U 6d and S 3p. A shell may have gaps between its marks, so its centre is a mean and needn't be a level. Weight in a distant band can pull a mark far out, and the centre too.", "In reality the 5f states of U are much changed by spin–orbit coupling and by correlation, which are left out, so their figures are only a rough guide.", "The shares of the highest filled and the lowest empty state are means over any states that are degenerate with them. Those within 0.3 eV can differ, since a flatter band nearby can outweigh that state.", "The rest of the states lies in shells that aren't named, such as most elements' outer s, or in no orbital, as between the atoms. Most metals' empty p shells aren't projected on, so their neighbours' counts and shares take in part of that weight.", "The empty d shell of Cs isn't projected on, so the other atoms' shares take in part of that weight.", "The d shell of U is wide enough to take in part of the neighbours' states, so its weight in the filled states can be too high.", "These states are calculated without spin–orbit coupling, which would split Cs 5p.", "The remaining notes are on the crystal's structure and ground state.", "A partly filled 5f shell has several states in r²SCAN, and a calculation can end in one that is up to 0.1 eV per atom above the lowest, with another gap and another ranking of the magnetic orders.", "The ground state's moments on uranium are the spins alone, without the orbital moments that spin–orbit coupling brings. The real moments on uranium, and their order, may be quite different, or they may vanish.", "r²SCAN puts the filled 5f levels of uranium too high and the empty ones too low, so the real gap may be much wider than r²SCAN's.", "The ground state's two gaps alone don't show whether spin–orbit coupling has inverted the bands.", "r²SCAN+rVV10 can choose the wrong magnetic order, or give one to a crystal that really has none."], "caution": "The crystal's structure or ground state is in some doubt; see the notes after the results.", "structure": {"cell": {"a": 9.768, "b": 15.107, "c": 16.97}, "sites": [["Cs", "8f", 0.25, 0.25, 0.25], ["Cs", "8h", 0, 0.2037, 0], ["Pd", "8g", 0.3249, 0, 0], ["Pd", "16n", 0.162, 0, 0.1581], ["U", "8i", 0, 0, 0.3326], ["S", "16m", 0, 0.1051, 0.2006], ["S", "32p", 0.1914, 0.1068, 0.3997]], "relaxed_in": "r²SCAN+rVV10", "starting_structure": "a measured one from the Crystallography Open Database"}, "values": {"filled_shells": {"Cs 5p": {"electrons_per_atom": 6.0, "centre_eV": -8.63, "lower_mark_eV": -8.8, "upper_mark_eV": -8.0}, "Pd 4d": {"electrons_per_atom": 8.8, "centre_eV": -3.29, "lower_mark_eV": -5.4, "upper_mark_eV": -1.4}, "U 6d": {"electrons_per_atom": 2.5, "centre_eV": null, "lower_mark_eV": null, "upper_mark_eV": -1.8}, "U 5f": {"electrons_per_atom": 2.8, "centre_eV": -0.92, "lower_mark_eV": -3.0, "upper_mark_eV": -0.2}, "S 3p": {"electrons_per_atom": 4.6, "centre_eV": -3.31, "lower_mark_eV": -5.5, "upper_mark_eV": -1.3}}, "shares_within_0.3_eV_of_the_valence_band_top_percent": {"U 5f": 74, "S 3p": 18, "Pd 4d": 5, "the rest": 2}, "shares_within_0.3_eV_of_the_conduction_band_bottom_percent": {"U 5f": 57, "S 3p": 20, "Pd 4d": 15, "U 6d": 5, "the rest": 3}, "shares_of_the_highest_filled_state_percent": {"U 5f": 78, "S 3p": 19, "Pd 4d": 1, "the rest": 2}, "shares_of_the_lowest_empty_state_percent": {"U 5f": 55, "S 3p": 20, "Pd 4d": 18, "U 6d": 5, "the rest": 3}, "other_spins_edge_below_the_valence_band_top_eV": 0.86, "other_spins_edge_above_the_conduction_band_bottom_eV": 0.45, "top_and_bottom_have_opposite_spins": false}, "ground_state": {"method": "r²SCAN+rVV10", "program": "our DFT code", "energy_above_hull_meV_per_atom": 0, "magnetic_order": "ferromagnetic", "kind_of_order_is_decided_in_this_method": false}, "notes_on_the_results": {"notes": ["Part of U 6d lies far down, among the s bands, which pull its lower mark down to −13.2 eV, and can pull its centre too, which comes out at −4.94 eV, so neither is given as a value.", "The highest energy at which Cs 5p holds most of the states is −8.38 eV, and the next band begins 2.05 eV above that.", "The remaining notes are on the crystal's structure and ground state.", "The magnetic order is undecided, since the lowest states are too close to rank with confidence.", "The gap depends on the order: in r²SCAN+rVV10 and on the same k-points, another state, with opposed spins and no net moment, has a gap that is 0.21 eV wider."]}, "run_times": {"this_property": ["Our DFT code, r²SCAN+rVV10 single point with density of states (24 atoms, 4×4×4 k-mesh, 8×8×8 k-mesh for the density of states, spin-polarised): 3.7 min on 16 vCPUs (AMD EPYC)."]}}